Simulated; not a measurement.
{"formula": "Ba3MgSb2O9", "space_group": "P6_3/mmc", "property": "point defect", "of": {"defect": "Li on Mg's site"}, "method": {"name": "r²SCAN supercell at one k-point, searched from several starting structures in PBEsol, relaxed in VASP, given its energies by single points in our DFT code, corrected for its size, and set against HSE06's band edges", "program": "VASP 6.6.1 for the supercells' structures, with our DFT code for their energies, our DFT code for the band edges and the permittivity, and pydefect 0.10.1 for the correction", "known_error": "Twenty-four acceptors' levels were 0.26 eV from measured ones on average, and mostly too deep, and localised holes were up to 0.8 eV too deep; formation energies were 0.5 eV off for Schottky and Frenkel pairs, nearly all in halides, and a like calculation of neutral oxygen vacancies was 0.8 eV off. All those tests but the oxygen vacancies' had VASP's energies for the supercells, and not our DFT code's. The cells weren't relaxed again in our DFT code, which would usually change the energies only slightly. A capture's relaxation and emission peak are more sensitive to that."}, "notes": ["Charges from +1 to −1 were calculated, in a supercell of 90 atoms whose images lie 10.1 Å apart. There, at one mean-value k-point, away from Γ, VASP relaxed nine defect structures with PBEsol, and then, with r²SCAN, the best at each charge that the defect held. A relaxation stops, often at its first step in the second functional, once it is predicted to gain under 4 meV more in the first or 8 meV in the second, and that gain is counted. One that runs out of steps may have up to 50 meV left. The size correction (after Kumagai and Oba) uses a static permittivity of 16 to 20 by axis.", "The remaining notes are on the crystal's structure and ground state.", "The gap in r²SCAN is typically 20 to 30% too narrow, by our tests."], "caution": "Some of these results are doubtful; see the notes after them.", "values": {"host_band_gap_eV": 4.82, "stable_charges": null, "transition_levels": [{"charges": "0/-1", "above_valence_band_eV": null, "below_conduction_band_eV": null}], "formation_energy_with_fermi_level_at_valence_band_top_eV": {"+1": null, "0": 1.58, "-1": 2.38}, "formation_energy_with_fermi_level_in_mid_gap_eV": -0.03, "growth_for_these_energies": {"favours_the_defect": "most", "chemical_potentials_from_elements_at_0_K_eV": {"Li": -2.56, "Mg": -5.22}, "in_equilibrium_with": ["O₂ gas at 1000 K and 1 bar", "solid Li₅SbO₅ from the Materials Project", "solid LiBa₄Sb₃O₁₂ from the Materials Project", "solid LiBa₃SbO₆ from OQMD"]}, "unpaired_electrons": {"0": 1, "-1": 0}, "capture_of_a_carrier": {"charge_before": 0, "captures": "electron", "zero_phonon_line_eV": 4.02, "relaxation_energy_eV": 1.15, "mean_phonon_energy_meV": 50, "huang_rhys_factor": 23.0, "classical_barrier_to_nonradiative_capture_eV": 1.78, "emission_peak_if_radiative_eV": 2.87, "emission_width_at_300_K_eV": 0.65}}, "structure": {"cell": {"a": 5.859, "c": 14.459}, "sites": [["Ba", "2b", 0, 0, 0.25], ["Ba", "4f", "1/3", "2/3", 0.0891], ["Mg", "2a", 0, 0, 0], ["Sb", "4f", "1/3", "2/3", 0.6512], ["O", "6h", 0.5185, 0.037, 0.25], ["O", "12k", 0.1692, 0.3384, 0.5837]], "relaxed_in": "r²SCAN", "starting_structure": "a measured one from the Crystallography Open Database"}, "ground_state": {"method": "r²SCAN", "program": "our DFT code", "energy_above_hull_meV_per_atom": 0, "magnetic_order": "none"}, "notes_on_the_results": {"notes": ["Aligned by the mean electrostatic potential, HSE06's valence-band top lies 0.83 eV below r²SCAN's, and its conduction-band bottom 0.29 eV above r²SCAN's, whose gap is 3.70 eV with the supercell's settings. These values leave out spin–orbit coupling, which hardly changes the ground state's gap. Unless it is said below, a deep level stays put while those edges move, so its depth changes by that edge's shift.", "The formation energies and levels are from single points in our DFT code with r²SCAN, at the same k-point, on the structures that VASP relaxed: the perfect cell's and the defect's at charges of +1, 0 and −1, and also as the trapped hole distorts it. The elements' energies are our DFT code's too, as the chemical potentials are. The structures, the spins, the orbitals that decide which states count and the relaxation that follows a capture are VASP's. So are r²SCAN's own gap and band edges above, and the energy by which the perfect crystal traps a carrier, which therefore compares only roughly with the energies here.", "At the level (0/−1) the hole is localised on a pair of O that were 2.88 Å apart. Its energy is taken from the orbital that it empties, in the distorted cell with that orbital filled, since r²SCAN would spread it out, and moves with the valence-band top from r²SCAN to HSE06. It isn't known whether the defect can turn positive, since no starting structure put a second hole into the first one's distortion.", "At a charge of −1, it has 6 O at 2.11 to 2.18 Å, where Mg had 6 O at 2.10 Å. At a charge of 0 the defect has the localised hole. It is shared by two O, which close from 2.88 to 2.59 Å and hold 62% and 26% of its orbital.", "At a charge of +1 it or the atoms near it can rearrange, but the best such structure that was found didn't come out stable: it has 6 O at 1.98 to 2.21 Å, where Mg had 6 O at 2.10 Å, and one O atom has moved 1.5 Å off its site, and two O have formed a bond of 1.50 Å.", "At a charge of 0 the defect can capture an electron from the conduction-band bottom, which frees 4.02 eV. The atoms then move, by 3.3 amu^½ Å in mass-weighted distance, and give 1.15 eV to phonons, so the emission peaks at 2.87 eV. Of that relaxation, 0.33 eV is the correction for the cell's size, mostly for the ions' polarisation beyond it. The motion and its forces are only those within the cell. By the forces that set off that motion, the phonons' mean energy is 50 meV, and so the Huang–Rhys factor is 23. That makes the band 0.57 eV wide at half its height in the cold, and 0.65 eV at 300 K. The two states' parabolas cross 1.8 eV up, which is the classical barrier to capture without light. Any error in HSE06's gap passes into these energies. Stiff modes rule the phonons' mean energy, so the Huang–Rhys factor is a lower bound. The electron is taken from its band's edge, though by this method it first traps itself in this crystal, by 0.42 eV, which would lower the zero-phonon line by as much. In our tests in GaN, this method's emission peaks were 0.15 to 0.9 eV too low.", "By this method a hole also traps itself in the perfect crystal, by 0.45 eV, so no more than the rest of its depth binds it to the defect.", "O₂ is taken as no richer than at 1000 K and 1 bar, and all else is at 0 K. With the Fermi level less than 2.44 eV below the conduction-band bottom its energy is below zero, so it would form until it had pushed the Fermi level back.", "Only the nearest neighbours are listed, so longer bonds may be left out. HSE06 often makes so wide a gap too narrow, by a few tenths of an eV or, in the widest, by over 2 eV, so levels may lie further from one edge or both than is given, and one just inside the true gap may be missed. The edges' error also passes into the formation energies of charged states, and of those with a shallow or localised carrier.", "With two or more holes, this defect may have a lower structure than the search found, since two O atoms can then bond, and not every pair was tried. So the values that this is likeliest to change aren't given, and the others are for the structures that were found."]}, "run_times": {"this_property": ["Our DFT code, HSE06 single point with band energies (30 atoms, 32 k-points, bands at 1 k-point): 1.9 min on 16 vCPUs (AMD EPYC).", "Our DFT code, r²SCAN single point with band energies (30 atoms, 50 k-points, bands at 4 k-points): 24 s on 4 vCPUs (AMD EPYC).", "Our DFT code, r²SCAN DFPT Γ-point phonons, permittivity and Born charges with their ground state (30 atoms, 32 k-points, further k-points of its own for the field's response): 2.5 min on 16 vCPUs (Intel Xeon).", "pydefect, finite-size charge corrections, 15 runs: 2 to 5 s each on 4 vCPUs, summing to 40 s.", "Our DFT code, r²SCAN single point, 5 runs (90 atoms, 1 k-point): from 39 s (charged cell) to 90 s (spin-polarised) on 4 vCPUs (Intel Xeon), summing to 4.3 min.", "Our DFT code, r²SCAN single point with band energies (30 atoms, 50 k-points, bands at 13 k-points): 27 s on 4 vCPUs (Intel Xeon).", "Its runs, timed or not, include those on the perfect crystal, and any on an element, but not those behind its hull of competing phases."]}}